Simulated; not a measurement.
{"formula": "Cu2HgGeTe3S", "space_group": "Cm", "property": "surface energy and work function", "of": {"face": "(1 0 0)", "terminations": ["3 Te, with S at 0.21 Å beneath it as cut", "Hg, with Cu2Ge at 0.12 Å beneath it as cut"]}, "method": {"name": "r²SCAN+rVV10 on a slab", "program": "dft", "known_error": "In our r²SCAN tests, work functions were 0.2 eV too low on average and up to 0.7 (37 faces of 16 crystals), and five elements' mean surface energies within 21% of measurement; compounds' are untested."}, "notes": ["The surface stress is rough: in our test on one face of a metal, it went from 0.8 to 1.9 N/m with the mesh and the thickness.", "The cut breaks 3.3 Cu–Te (2.55 Å), 1.7 Ge–Te (2.63 Å) and 1.7 Hg–S (2.66 Å) bonds per nm², for the two new faces together.", "The slab's two sides differ, so its energy and stress are their means, and any pair of numbers is in the order of the terminations.", "The slab is bare and stoichiometric. A learned potential (PET-OMat) chose its cut and starting positions, from which r²SCAN+rVV10 relaxed it, with its middle held. A reconstruction may have been missed, and no other thickness was tried.", "The values leave out spin–orbit coupling.", "The remaining notes are on the crystal's structure and ground state.", "r²SCAN+rVV10 puts Cu's and Ag's filled d levels too high, so such a compound's gap is typically 0.6 to 1.1 eV too narrow, and can close."], "structure": {"cell": {"a": 8.453, "b": 8.495, "c": 7.092, "beta": 125.67}, "sites": [["Cu", "4b", 0, 0.2237, 0], ["Hg", "2a", 0.4859, 0, 0.4676], ["Ge", "2a", 0.0084, 0, 0.462], ["Te", "2a", 0.6251, 0, 0.1884], ["Te", "4b", 0.1319, 0.2347, 0.7537], ["S", "2a", 0.0987, 0, 0.2137]], "relaxed_in": "r²SCAN+rVV10", "starting_structure": "a calculated one from the Open Quantum Materials Database", "slab": {"atoms": 24, "thickness_A": 10.3, "surface_cell": {"a": 7.09, "b": 8.49, "gamma": 90.0}}}, "values": {"mean_surface_energy_J_per_m2": 0.48, "work_function_eV": [5.67, 4.51], "mean_tensile_surface_stress_averaged_over_directions_N_per_m": 0.3, "outer_atoms_move_out_from_slab_middle_A": [{"Te": {"least": -0.04, "greatest": 0.12}}, {"Hg": -0.69}]}, "ground_state": {"method": "r²SCAN+rVV10", "program": "dft", "energy_above_hull_meV_per_atom": 36, "magnetic_order": "none"}, "notes_on_the_results": {"notes": ["Another cut of this face gives 0.53 J/m², as the mean of its two sides."]}, "run_times": {"this_property": ["The learned potential PET-OMat, first guess at the structure, which DFT may not use (8 atoms): 10 s on 4 vCPUs (AMD EPYC).", "The learned potential PET-OMat, screening and relaxations of candidate slabs, 3 runs (at most 112 atoms): from 66 s (1 face) to 5.6 min (13 faces) on 16 vCPUs, summing to 8.3 min.", "r²SCAN+rVV10 relaxation in a fixed cell, 5 runs (cell with vacuum): from 66 s (24 atoms, 30 k-points, 6 steps) to 5.1 min (48 atoms, 24 k-points, 9 steps) on 16 vCPUs (AMD EPYC), summing to 13 min.", "r²SCAN+rVV10 single point, 10 runs: from 34 s (8 atoms, 1,200 k-points) to 3.1 min (48 atoms, 40 k-points, cell with vacuum) on 16 vCPUs (AMD EPYC), summing to 15 min.", "r²SCAN+rVV10 single point with band energies, 2 runs (cell with vacuum): 2.1 min (24 atoms, 100 k-points, bands at 38 k-points) and 4.7 min (48 atoms, 40 k-points, bands at 17 k-points) on 16 vCPUs (AMD EPYC).", "Together these used 12 vCPU-hours.", "These runs were for 5 cuts of its faces together."]}}